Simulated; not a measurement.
{"formula": "Fe5CoAl6", "space_group": "P2/m", "property": "magnetic ground state among collinear orders", "method": {"name": "r²SCAN", "program": "dft", "known_error": "On metals of V to Ni other than oxides and halides in our tests, it told rightly whether a magnet has a net moment or is an antiferromagnet in 82 of 96, made strong magnets' net moments 14% too large on average, and gave moments to 13 of 22 that have no magnetic order. Its competing phases and elements may have used one too. Put on one zero, their energies agreed within 0.13 meV per atom in nine of ten, but about one magnetic run in fifty ended in another state."}, "notes": ["The moments are spins alone, and a site's is that within a sphere whose radius is about 0.4 of its atom's shortest bond.", "A label such as Fe1 counts that element's sites, in the structure's order.", "r²SCAN puts the magnetic metals Cr, Fe and Co too low in energy beside many of their compounds, so one that has been made can seem unstable, most of all where that element is among its competing phases.", "r²SCAN can give a metal moments that are too large, or that the real one lacks, and can choose the wrong order."], "caution": "Some of these results are doubtful; see the notes after them.", "values": {"magnetic_order": "antiferromagnetic", "kind_of_order_is_decided_in_this_method": false, "net_moment_μB_per_formula_unit": 0.0, "site_moments_μB": {"Fe1": [2.22, -2.22], "Fe2": [2.22, -2.22], "Fe3": [2.13, -2.13], "Co": [0.26, -0.26]}, "list_of_orders": [{"order": "spins opposed in half of the Fe3–Fe3 pairs at 2.76 Å, half of the Fe1–Fe2 pairs at 2.90 Å, half of the Co–Fe3 pairs at 2.94 Å and all of the Co–Fe1 pairs at 2.99 Å (0.4 μB on Co)", "energy_meV_per_magnetic_atom": -87}, {"order": "spins opposed in none of the Fe3–Fe3 pairs at 2.76 Å, all of the Fe1–Fe2 pairs at 2.90 Å, all of the Co–Fe3 pairs at 2.94 Å and none of the Co–Fe1 pairs at 2.99 Å (0.8 μB on Co)", "energy_meV_per_magnetic_atom": -53}, {"order": "spins opposed in none of the Fe3–Fe3 pairs at 2.76 Å, none of the Fe1–Fe2 pairs at 2.90 Å, all of the Co–Fe3 pairs at 2.94 Å and none of the Co–Fe1 pairs at 2.99 Å (0.6 μB on Co)", "energy_meV_per_magnetic_atom": -52}, {"order": "spins opposed in all of the Fe3–Fe3 pairs at 2.76 Å, half of the Fe1–Fe2 pairs at 2.90 Å, half of the Co–Fe3 pairs at 2.94 Å and none of the Co–Fe1 pairs at 2.99 Å (1.3 to 1.9 μB on Fe and 0.5 μB on Co)", "energy_meV_per_magnetic_atom": -25}, {"order": "parallel spins (0.6 μB on Co)", "energy_meV_per_magnetic_atom": 0}]}, "structure": {"cell": {"a": 4.063, "b": 5.989, "c": 6.256, "beta": 103.55}, "sites": [["Fe", "1a", 0, 0, 0], ["Fe", "2m", 0.3486, 0, 0.6621], ["Fe", "2n", 0.3534, 0.5, 0.6525], ["Co", "1b", 0, 0.5, 0], ["Al", "2j", 0.5, 0.2604, 0], ["Al", "4o", 0.146, 0.253, 0.3243]], "relaxed_in": "r²SCAN", "starting_structure": "a calculated one from the Alexandria database"}, "ground_state": {"method": "r²SCAN", "program": "dft", "energy_above_hull_meV_per_atom": 48}, "notes_on_the_results": {"notes": ["By their coarse meshes of k-points, the list's energies can be several meV off.", "The crystal's relaxation began in space group Cmmm with 12 atoms in the primitive cell, and didn't keep that symmetry.", "Another structure of this formula, one from Alexandria in space group Cmmm, lies 22 meV per atom below the crystal.", "The magnetic order is undecided, since a last start reached a state below the one that is given, and no other orders were tried there. Spins are parallel out to 2.81 Å, and opposed in all of the Fe1–Fe2 pairs at 2.98 Å and in all of the Fe2–Fe3 pairs at 3.00 Å.", "This is the lowest state, but for one that is told of below, found from 46 collinear starts. The list's distances and energies, per Fe, are from rougher runs with fewer k-points, on one structure from earlier in the search, far from the final one. The order that ends lowest has half of Fe3–Fe3 at 2.76 Å, half of Fe1–Fe2 at 2.90 Å, half of Co–Fe3 at 2.94 Å and none of Co–Fe1 at 2.99 Å opposed. With the two compared states relaxed and with the full k-points, this state lies 2.1 meV per Fe below the state whose large Fe spins are parallel. The list leaves out further states, from −24 up.", "Relaxed from the opposed order's symmetrised structure and larger moments, the crystal reaches a state with parallel spins that lies 3.0 meV per Fe below the state that is given."]}}